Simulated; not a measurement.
{"formula": "SrCaLaBiO6", "space_group": "Pc", "property": "spin–orbit splittings at the band edges", "method": {"name": "r²SCAN with spin–orbit coupling", "program": "dft", "known_error": "In our tests on 11 semiconductors with no atom heavier than tellurium, r²SCAN's split-off energies were typically 5% under the measured ones (in Carrier and Wei, arXiv:cond-mat/0403409), while its gaps are usually too narrow, and its spin splittings have had only one test against measurement (Sakano et al., arXiv:1205.3005)."}, "notes": ["The bands, and so the gap, were made self-consistent with spin–orbit coupling, with no atom moved.", "Coordinates of k are in the reciprocal axes of the conventional cell.", "The remaining notes are on the crystal's structure and ground state.", "The gap in r²SCAN is typically 20 to 30% too narrow, by our tests."], "structure": {"cell": {"a": 5.848, "b": 6.068, "c": 10.244, "beta": 124.91}, "sites": [["Sr", "2a", 0, 0.2026, 0], ["Ca", "2a", 0.2636, 0.2455, 0.7499], ["La", "2a", 0.5267, 0.3075, 0.497], ["Bi", "2a", 0.7635, 0.2472, 0.2504], ["O", "2a", 0.1213, 0.2057, 0.4868], ["O", "2a", 0.4259, 0.301, 0.013], ["O", "2a", 0.5271, 0.0657, 0.3085], ["O", "2a", 0.632, 0.474, 0.8147], ["O", "2a", 0.8737, 0.0463, 0.6877], ["O", "2a", 0.9993, 0.4439, 0.201]], "relaxed_in": "r²SCAN", "starting_structure": "a calculated one from the Materials Project"}, "values": {"r²SCAN_gap_without_the_coupling_eV": 2.92, "r²SCAN_gap_with_the_coupling_eV": 2.95, "valence_top_at": "near k = (0.06, 0.5, −0.44)", "conduction_bottom_at": "Γ", "valence_spin_splitting_meV": 5, "conduction_spin_splitting_meV": 0, "conduction_spin_splitting_coefficient_α_eV_Å": "under 0.05"}, "ground_state": {"method": "r²SCAN", "program": "dft", "energy_above_hull_meV_per_atom": 0, "magnetic_order": "none"}, "notes_on_the_results": {"notes": ["Without the coupling, neither edge is a threefold level that lies clear of the other bands, so no split-off energy is given.", "Spins at the valence edge: the band's two branches lie 5.0 meV apart. The edge lies 0.115 Å⁻¹ from the zone-boundary point k = (0, 0.5, 0.5), where time reversal makes them meet, and 13 meV higher than the band there. That is more than the splitting, so the edge has been moved by something else, and no linear coefficient describes it.", "Spins at the conduction edge: the band's two branches lie within 1 meV of each other. Near Γ they have no splitting that is linear in k, or one with a coefficient under 0.05 eV Å. The fit gives about 0.008, which is too small to be resolved here."]}, "run_times": {"this_property": ["r²SCAN+SOC single point with band energies (20 atoms, 36 k-points, with a search for the band edges over many further k-points): 98 s on 16 vCPUs (AMD EPYC)."]}}